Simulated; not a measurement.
{"title": "HF breaking the last Si–Si back bond of (*Si)SiF₃, on Si(100)-(2×1), with one F on each dimer atom (after 2 F₂)", "sort": "cleavage of the last back bond", "process": "chemical etching, by neutral molecules or atoms in a vacuum, with no ions, light or solvent", "equation": "(*Si)SiF₃ + HF(g) → *SiH + SiF₄(g)", "notation": "A star marks an atom that is bound to the rest of the solid, a dot a dangling bond, and (g) one molecule or atom in the gas.", "surface": "Si(100)-(2×1), with one F on each dimer atom. The surface had already been through (*Si)₂(*SiF)SiF + F₂(g) → (*Si)₂SiF₂ + *SiF₂. Then came (*Si)₂SiF₂ + F₂(g) → (*Si)SiF₃ + *SiF. Each earlier step gave the lowest such product that a search found, whatever its barrier.", "molecules": ["HF, hydrogen fluoride"], "series": [{"series": "A molecule breaks one of a surface atom's bonds (the proton's relay: none; the surface: Si(100)-(2×1), with one F on each dimer atom; the site: 1; the bond: to *Si (a back bond); the atom's end groups: F₃; the atom's bonds to the solid: 1; the earlier steps: 2 × F₂)", "what_changes": "the etchant", "here": "HF"}, {"series": "A molecule breaks one of a surface atom's bonds (the etchant: HF; the proton's relay: none; the surface: Si(100)-(2×1), with one F on each dimer atom; the site: 1; the bond: to *Si (a back bond); the atom's end groups: F₃; the atom's bonds to the solid: 1; the earlier steps: 2 × F₂)", "what_changes": "the reacting element", "here": "Si"}, {"series": "A molecule breaks one of a surface atom's bonds (the etchant: HF; the proton's relay: none; the surface: Si(100)-(2×1), with one F on each dimer atom; the site: 1; the atom's end groups: F₃; the atom's bonds to the solid: 1; the earlier steps: 2 × F₂; the kind of bond: one to the solid)", "what_changes": "the atom's replaced neighbours", "here": "none, bond to *Si (a back bond)"}, {"series": "A molecule breaks one of a surface atom's bonds (the etchant: HF; the proton's relay: none; the atom's end groups: F₃; the atom's bonds to the solid: 1; the earlier steps: 2 × F₂; the kind of bond: one to the solid)", "what_changes": "the surface and its site", "here": "Si(100)-(2×1), with one F on each dimer atom; site 1; (*Si)SiF₃; bond to *Si (a back bond)"}, {"series": "A molecule breaks one of a surface atom's bonds (the etchant: HF; the proton's relay: none; the surface: Si(100)-(2×1), with one F on each dimer atom; the site: 1; the atom's end groups at first: F; the kind of bond: one to the solid; the earlier steps' gas: F₂)", "what_changes": "the number of earlier steps on that atom, and where an atom has unlike bonds the one that breaks", "here": "2, (*Si)SiF₃, bond to *Si (a back bond)"}, {"series": "A molecule breaks one of a surface atom's bonds (the etchant: HX; the proton's relay: none; the surface: Si(100)-(2×1), with one X on each dimer atom; the site: 1; the bond: to *Si (a back bond); the atom's end groups: X₃; the atom's bonds to the solid: 1; the earlier steps: 2 × X₂)", "what_changes": "the halogen X", "here": "F"}], "method": {"slab": "The slab was cut from the bulk crystal, with 7 atomic layers and an H-capped back. The lowest 2 layers and their H are held. For this record DFT relaxed all but the 32 held atoms of the slab's 84 (Si₅₆H₁₆F₁₂), in a periodic cell of 10.87 by 10.87 Å at 90° (1.18 nm²) that is 25 Å high.", "dft": "Plane-wave PAW DFT, with a cutoff of 570 eV (around which the plane waves fade out), a 2×2 mesh of k-points shifted from Γ by 0.5 and 0.5 of a step, Gaussian smearing of 0.01 eV and a dipole correction. Each gas is one molecule in a box, at the same cutoff. Structures were converged on r²SCAN+rVV10's own forces, to 0.03 eV/Å unless a doubt says otherwise, by our optimiser, in which a learned potential only chooses the next point. Each energy is then a single point with a search for lower electronic states, magnetic ones included. The values in HSE06-D3(BJ), rev-vdW-DF2, RPBE and ωB97M-V are such single points on r²SCAN+rVV10's structures, and not those methods' own minima or saddles. RPBE has no dispersion term, so can put a state that dispersion binds, as it does a large adsorbed molecule, far too high.", "search": "Paths were searched with the potential PET-MAD (PET-MAD-S 1.6, learned from r²SCAN without spin), with D3(BJ) added. From 1 choice of reacting atoms it relaxed 99 poses with the bonds half made, tried to climb from 5 of them to saddles, and drove the bonds from 10 other starts, and found 11 paths, repeats included. 6 of the lowest paths were then tried in DFT. The record gives one that runs downhill from the gas if there is one, and otherwise the lowest, preferring those without side reactions. Each saddle has a negative curvature in DFT, and was followed down on both sides. A lower path, or another reaction altogether, may exist. Any barrier between the gas and the path's start wasn't searched for in DFT. Beside those counts, a second search from 23 new starts, with another learned potential, offered DFT two further paths. The lowest product was also sought by a second search, from new starts.", "clusters": "A value “on a cluster” is the slab's in ωB97M-V, plus the named method's less ωB97M-V's on H13F5Si6, which is cut from each structure around the reacting atoms, with H on its 12 cut bonds. A gas is its own cluster. Those runs are the DFT code's, all-electron and scalar-relativistic, with the functionals in x2c-TZVPPall with added diffuse functions, and with no counterpoise correction. CCSD(T) is on restricted Hartree–Fock orbitals, with a frozen core and frozen natural orbitals, in x2c-TZVPPall, and MP2 adds the step to x2c-QZVPPall with diffuse functions, without extrapolating. Whatever the cluster leaves out, such as most of a molecule's binding by dispersion, stays the hybrid's. As a test of the cut, the change from r²SCAN+rVV10 to ωB97M-V in the barrier differs by 0.04 eV between cluster and slab, or 3% of that value.", "zero_point_terms": "They are harmonic, from the vibrations of 10 atoms at and around the reacting bonds, with all the others held.", "warnings": "The optimiser's points go through the program's interface for dynamics, which can warn of a trajectory's energy whenever the search jumps to an unrelated structure. A real change of electronic state at a given structure shows against its single point, and is then listed as a doubt."}, "known_errors": ["Where 17 saddles from the same search were set against experiments, mostly for small molecules on silicon and metals, r²SCAN+rVV10's energy from the gas was off by 0.38 eV on average (70% of their mean size), and too low in 16. Against seven measured activation energies of eliminations from silanes, halodisilanes and germanes in the gas, r²SCAN+rVV10 with zero-point terms was off by 0.18 eV on average (8%), and missed our mark on the changes between like reactions (0.28 eV off, or about 100% of their mean size). On those molecules ωB97M-V (7%) and CCSD(T) (5%) met our marks. The highest step of one atom's removal didn't predict the measured activation energies of eight whole etches of Si and SiO₂, and missed our mark. Three of those, all by halogens or their atoms, had a stage for which no path to a stable product was found, and the other five were off by 0.8 eV on average (about 80%).", "In a random 44 steps with a whole barrier, a harder search from another seed moved that by a mean 0.04 eV (3%), and lowered no highest saddle by over 0.05 eV, but in two it found only a barrier 0.3 or 0.5 eV (5 or 48%) higher. Of eight with a partial or stray path, it lowered one by 1.05 eV (75% of those barriers' mean). Of 11 with no barrier, it gave a saddle in one. ", "Energies are electronic ones, extrapolated to no smearing, with no zero-point, thermal or entropy terms and no spin–orbit coupling. They hold for this slab and coverage, and the slab's size wasn't varied for this case.", "A surface that earlier steps prepared may not be in its lowest form. ", "The earlier steps leave the group in a pit, where its neighbours' new atoms can press on it, and its leaving relieves that strain. "], "reacting_bonds": {"mechanism_searched": "The reacting Si atom gains F, and the Si atom from which it parts gains H.", "site_and_mechanism": "directly", "bonds_to_form": ["Si49–F85", "Si41–H86"], "bonds_to_break": ["F85–H86", "Si49–Si41"]}, "outcome": "One saddle was found on the path.", "values": [{"quantity": "barrier", "definition": "The energy of the saddle less that of the adsorbed complex. The path itself starts 0.12 eV above the latter, and no barrier between those two was calculated.", "eV": {"r²SCAN+rVV10": 1.52, "CCSD(T) on a cluster": 1.81, "HSE06-D3(BJ)": 1.62, "rev-vdW-DF2": 1.5, "RPBE": 1.61, "ωB97M-V": 1.68}, "agreement": "The slab's 4 methods with dispersion span 0.18 eV, or 12% of r²SCAN+rVV10's value.", "zero_point_term_to_add_eV": {"r²SCAN+rVV10": -0.1}}, {"quantity": "saddle's energy from the gas", "definition": "The energy of the saddle less that of the reactants apart. It's negative where the saddle lies below the gas's level.", "eV": {"r²SCAN+rVV10": 1.21, "CCSD(T) on a cluster": 1.57, "HSE06-D3(BJ)": 1.43, "rev-vdW-DF2": 1.3, "RPBE": 1.75, "ωB97M-V": 1.41}, "agreement": "The slab's 4 methods with dispersion agree on the sign, and span 0.22 eV, or 18% of r²SCAN+rVV10's value. RPBE, without dispersion, has the same sign as r²SCAN+rVV10.", "zero_point_term_to_add_eV": {"r²SCAN+rVV10": -0.04}}, {"quantity": "reverse barrier", "definition": "The energy of the saddle less that of the path's end.", "eV": {"r²SCAN+rVV10": 3.11, "CCSD(T) on a cluster": 3.53, "HSE06-D3(BJ)": 3.21, "rev-vdW-DF2": 3.07, "RPBE": 3.64, "ωB97M-V": 3.29}, "agreement": "The slab's 4 methods with dispersion span 0.22 eV, or 7% of r²SCAN+rVV10's value.", "zero_point_term_to_add_eV": {"r²SCAN+rVV10": -0.07}}, {"quantity": "largest rise", "definition": "Each method's own largest rise from one state to a later one, between the reactants and the products, among the states that it calculated. In r²SCAN+rVV10 it's from the adsorbed complex to the saddle.", "eV": {"r²SCAN+rVV10": 1.52, "CCSD(T) on a cluster": 1.81, "HSE06-D3(BJ)": 1.62, "rev-vdW-DF2": 1.5, "RPBE": 1.75, "ωB97M-V": 1.68}, "agreement": "The slab's 4 methods with dispersion span 0.18 eV, or 12% of r²SCAN+rVV10's value.", "zero_point_term_to_add_eV": {"r²SCAN+rVV10": -0.1}}, {"quantity": "adsorption energy", "definition": "The energy of the adsorbed complex less that of the reactants apart. It's negative where the gas binds, before it reacts. Only places near the reacting sites were searched.", "eV": {"r²SCAN+rVV10": -0.31, "CCSD(T) on a cluster": -0.25, "HSE06-D3(BJ)": -0.19, "rev-vdW-DF2": -0.2, "RPBE": 0.14, "ωB97M-V": -0.27}, "agreement": "The slab's 4 methods with dispersion agree on the sign, and span 0.12 eV, or 39% of r²SCAN+rVV10's value. RPBE, without dispersion, has the opposite sign to r²SCAN+rVV10.", "zero_point_term_to_add_eV": {"r²SCAN+rVV10": 0.07}}, {"quantity": "reaction energy", "definition": "The energy of the products apart less that of the reactants apart. It's negative where the step releases energy. The surface after was relaxed from this path's end, and may not be in its lowest form.", "eV": {"r²SCAN+rVV10": -1.5, "CCSD(T) on a cluster": -1.6, "HSE06-D3(BJ)": -1.43, "rev-vdW-DF2": -1.47, "RPBE": -2.12, "ωB97M-V": -1.48}, "agreement": "The slab's 4 methods with dispersion agree on the sign, and span 0.07 eV, or 5% of r²SCAN+rVV10's value. RPBE, without dispersion, has the same sign as r²SCAN+rVV10.", "zero_point_term_to_add_eV": {"r²SCAN+rVV10": 0.01}}, {"quantity": "reaction energy before anything leaves", "definition": "The energy of the path's end less that of the reactants apart.", "eV": {"r²SCAN+rVV10": -1.9, "CCSD(T) on a cluster": -1.96, "HSE06-D3(BJ)": -1.77, "rev-vdW-DF2": -1.77, "RPBE": -1.89, "ωB97M-V": -1.87}, "agreement": "The slab's 4 methods with dispersion agree on the sign, and span 0.13 eV, or 7% of r²SCAN+rVV10's value. RPBE, without dispersion, has the same sign as r²SCAN+rVV10.", "zero_point_term_to_add_eV": {"r²SCAN+rVV10": 0.04}}, {"quantity": "desorption energy of what leaves", "definition": "The energy of the products apart less that of the path's end. It includes the surface's relaxation afterwards, and no barrier to it was searched for.", "eV": {"r²SCAN+rVV10": 0.41, "CCSD(T) on a cluster": 0.36, "HSE06-D3(BJ)": 0.34, "rev-vdW-DF2": 0.29, "RPBE": -0.23, "ωB97M-V": 0.39}, "agreement": "The slab's 4 methods with dispersion agree on the sign, and span 0.12 eV, or 29% of r²SCAN+rVV10's value. RPBE, without dispersion, has the opposite sign to r²SCAN+rVV10.", "zero_point_term_to_add_eV": {"r²SCAN+rVV10": -0.02}}], "rate_constants": {"about": "log₁₀ of rates in s⁻¹ over one saddle at one site, by harmonic transition-state theory. Each takes its method's energies, and r²SCAN+rVV10's quantum vibrations of the atoms that the zero-point terms cover, with those under 50 cm⁻¹ raised to that. The spread is that of the methods with dispersion. It isn't the whole error, since tunnelling, other paths, anharmonic motion and the other atoms' entropy are left out. None is given where a barrier is too low for the theory, or from a molecule that the method binds by under 3kT. They haven't been checked against measurements, and aren't rates of growth or etching.", "tables": [{"of": "From the gas over the saddle. It's for a free site and an ideal gas at 1 Torr, and holds while adsorbed molecules mostly desorb again. None is given where they would mostly fill the site.", "rates": [{"celsius": 25, "log10_per_second": {"r²SCAN+rVV10": -17.0, "CCSD(T) on a cluster": -23.1, "HSE06-D3(BJ)": -20.9, "rev-vdW-DF2": -18.6, "RPBE": -26.3, "ωB97M-V": -20.6}, "spread_in_decades": 6.1}, {"celsius": 250, "log10_per_second": {"r²SCAN+rVV10": -8.7, "CCSD(T) on a cluster": -12.2, "HSE06-D3(BJ)": -10.9, "rev-vdW-DF2": -9.6, "RPBE": -14.0, "ωB97M-V": -10.7}, "spread_in_decades": 3.5}, {"celsius": 600, "log10_per_second": {"r²SCAN+rVV10": -4.2, "CCSD(T) on a cluster": -6.3, "HSE06-D3(BJ)": -5.5, "rev-vdW-DF2": -4.7, "RPBE": -7.3, "ωB97M-V": -5.4}, "spread_in_decades": 2.1}]}, {"of": "From the adsorbed complex over the saddle. The molecule can desorb instead, so this doesn't rank gases by how readily they react.", "rates": [{"celsius": 25, "log10_per_second": {"r²SCAN+rVV10": -11.8, "CCSD(T) on a cluster": -16.8, "HSE06-D3(BJ)": -13.6, "rev-vdW-DF2": -11.5, "RPBE": null, "ωB97M-V": -14.6}, "spread_in_decades": 5.3}, {"celsius": 250, "log10_per_second": {"r²SCAN+rVV10": -1.6, "CCSD(T) on a cluster": -4.5, "HSE06-D3(BJ)": null, "rev-vdW-DF2": null, "RPBE": null, "ωB97M-V": -3.2}}, {"celsius": 600, "log10_per_second": {"r²SCAN+rVV10": 3.8, "CCSD(T) on a cluster": null, "HSE06-D3(BJ)": null, "rev-vdW-DF2": null, "RPBE": null, "ωB97M-V": null}}]}, {"of": "Backwards from the path's end over the saddle. The molecule can desorb instead, so this doesn't rank gases by how readily they react.", "rates": [{"celsius": 25, "log10_per_second": {"r²SCAN+rVV10": -39.8, "CCSD(T) on a cluster": -46.9, "HSE06-D3(BJ)": -41.4, "rev-vdW-DF2": -39.1, "RPBE": null, "ωB97M-V": -42.8}, "spread_in_decades": 7.8}, {"celsius": 250, "log10_per_second": {"r²SCAN+rVV10": -17.7, "CCSD(T) on a cluster": -21.7, "HSE06-D3(BJ)": -18.6, "rev-vdW-DF2": -17.3, "RPBE": null, "ωB97M-V": -19.4}, "spread_in_decades": 4.4}, {"celsius": 600, "log10_per_second": {"r²SCAN+rVV10": -5.9, "CCSD(T) on a cluster": -8.3, "HSE06-D3(BJ)": -6.5, "rev-vdW-DF2": -5.7, "RPBE": null, "ωB97M-V": -6.9}, "spread_in_decades": 2.6}]}]}, "notes": ["A separate search over sites and conformers found no product of this equation alone that lies more than 0.05 eV below this path's."], "states": {"about": "All of these are r²SCAN+rVV10's, unless a key names another method. An atom's number is its place in the cell, and a bonded neighbour is any atom within about 1.3 times the sum of the covalent radii, which at a saddle can be a mere contact. Energies count from the surface before the step, with any arriving gas far away. An imaginary wavenumber is from DFT's curvature along a direction that the optimiser's model gave, so its size is a lower limit. Stiff vibrations are the harmonic ones above 1300 cm⁻¹, of the atoms around the reacting bonds alone. Bader's charges are left out where their basins were doubtful, and on a slab with covalent bonds between like atoms, where their signs can mislead. Löwdin's are on another scale, and are too positive by the electrons that their orbitals miss, as their mean shows. A slab's gap and edges are those of the whole thin slab at its k-points, surface states and underside included, so they aren't the material's own. Those points omit Γ, so they can overstate even the slab's gap, and serve only to compare states. Where a molecule has no bound empty level, its LUMO is a state of its box. The dipole is the whole cell's, and is positive where its positive end is on top.", "in_order": [{"state": "the surface before the step", "is": "a minimum", "lengths_Å": {"Si49–Si41": 2.33}, "bonded_neighbours_Å": {"Si41": "Si49 2.33, Si50 2.35, Si34 2.36, Si37 2.37", "Si49": "F81 1.57, F73 1.59, F83 1.59, Si41 2.33"}, "loewdin_charges_e": {"Si41": -0.11, "Si49": 1.7, "mean of all atoms": 0.05}, "gap_eV": {"r²SCAN+rVV10": 1.62, "HSE06-D3(BJ)": 2.08}, "band_edges_from_the_vacuum_eV": {"r²SCAN+rVV10": {"highest_filled": -6.85, "lowest_empty": -5.24}, "HSE06-D3(BJ)": {"highest_filled": -7.24, "lowest_empty": -5.17}}, "dipole_e_Å": -1.06}, {"state": "the arriving gas", "is": "a molecule of HF", "lengths_Å": {"F85–H86": 0.92}, "stiff_vibrations_per_cm": [4095], "bonded_neighbours_Å": {"F85": "H86 0.92", "H86": "F85 0.92"}, "loewdin_charges_e": {"F85": -0.46, "H86": 0.53, "mean of all atoms": 0.04}, "homo_lumo_gap_eV": {"r²SCAN+rVV10": 9.73, "HSE06-D3(BJ)": 10.74}}, {"state": "the adsorbed complex", "is": "a minimum off the path, the lowest that was found with the gas whole, which may lie at another site", "energy_eV": -0.31, "lengths_Å": {"F85–H86": 0.93, "H86–F81": 1.81, "F85–Si53": 2.85}, "stiff_vibrations_per_cm": [3888], "bonded_neighbours_Å": {"Si53": "F77 1.60, Si45 2.34, Si44 2.37, Si50 2.43", "F81": "Si49 1.59", "F85": "H86 0.93", "H86": "F85 0.93"}, "loewdin_charges_e": {"Si53": 0.73, "F81": -0.45, "F85": -0.45, "H86": 0.5, "mean of all atoms": 0.04}, "gap_eV": {"r²SCAN+rVV10": 1.61, "HSE06-D3(BJ)": 2.07}, "dipole_e_Å": -0.99}, {"state": "the path's start", "is": "a minimum", "energy_eV": -0.19, "lengths_Å": {"Si49–F85": 3.46, "Si41–H86": 4.12, "F85–H86": 0.93, "Si49–Si41": 2.34}}, {"state": "the saddle", "is": "a saddle", "energy_eV": 1.21, "lengths_Å": {"Si49–F85": 1.83, "Si41–H86": 1.93, "F85–H86": 1.09, "Si49–Si41": 2.68}, "angles_deg": {"H86–F85–Si49": 77, "Si41–Si49–F85": 79, "F85–H86–Si41": 157, "Si49–Si41–H86": 46}, "imaginary_wavenumber_per_cm": 719, "stiff_vibrations_per_cm": [1806], "bonded_neighbours_Å": {"Si41": "Si50 2.35, Si37 2.37, Si34 2.37, Si49 2.68", "Si49": "F81 1.57, F73 1.58, F83 1.62, F85 1.83, F84 2.25, Si41 2.68", "F85": "H86 1.09, Si49 1.83", "H86": "F85 1.09"}, "loewdin_charges_e": {"Si41": -0.17, "Si49": 1.86, "F85": -0.34, "H86": 0.34, "mean of all atoms": 0.05}, "gap_eV": {"r²SCAN+rVV10": 1.62, "HSE06-D3(BJ)": 2.07}, "dipole_e_Å": -1.06}, {"state": "the path's end", "is": "a minimum", "energy_eV": -1.9, "lengths_Å": {"Si49–F85": 1.56, "Si41–H86": 1.47, "F85–H86": 2.83, "Si49–Si41": 4.11}, "stiff_vibrations_per_cm": [2295], "bonded_neighbours_Å": {"Si41": "H86 1.47, Si50 2.33, Si37 2.33, Si34 2.36", "Si49": "F73 1.55, F81 1.56, F85 1.56, F83 1.57", "F85": "Si49 1.56", "H86": "Si41 1.47"}, "loewdin_charges_e": {"Si41": 0.1, "Si49": 2.15, "F85": -0.46, "H86": -0.02, "mean of all atoms": 0.05}, "gap_eV": {"r²SCAN+rVV10": 1.62, "HSE06-D3(BJ)": 2.08}, "dipole_e_Å": -0.92}, {"state": "the surface after the step", "is": "a minimum", "lengths_Å": {"Si41–H86": 1.48}, "stiff_vibrations_per_cm": [2280], "bonded_neighbours_Å": {"Si41": "H86 1.48, Si50 2.33, Si37 2.34, Si34 2.36", "H86": "Si41 1.48"}, "loewdin_charges_e": {"Si41": 0.08, "H86": -0.01, "mean of all atoms": 0.04}, "gap_eV": {"r²SCAN+rVV10": 1.62, "HSE06-D3(BJ)": 2.08}, "band_edges_from_the_vacuum_eV": {"r²SCAN+rVV10": {"highest_filled": -6.74, "lowest_empty": -5.12}, "HSE06-D3(BJ)": {"highest_filled": -7.12, "lowest_empty": -5.04}}, "dipole_e_Å": -0.98}, {"state": "the leaving gas", "is": "a molecule of SiF₄", "lengths_Å": {"Si49–F85": 1.56}, "bonded_neighbours_Å": {"Si49": "F83 1.56, F85 1.56, F81 1.56, F73 1.56", "F85": "Si49 1.56"}, "loewdin_charges_e": {"Si49": 2.19, "F85": -0.47, "mean of all atoms": 0.06}, "homo_lumo_gap_eV": {"r²SCAN+rVV10": 10.51, "HSE06-D3(BJ)": 11.53}}]}, "structures": {"about": "Positions in Å of the reacting groups and the atoms that hold them, with the vacuum along +z. The minima and saddles are r²SCAN+rVV10's. The slab is periodic in its plane, so two bonded atoms may be printed a cell apart.", "the path's start": "Si34 2.76 8.22 12.46; Si37 5.35 5.40 12.41; Si41 4.19 6.90 13.83; Si49 2.78 6.66 15.68; Si50 6.08 7.75 14.94; F73 2.81 8.14 16.25; F81 3.06 5.72 16.90; F83 1.24 6.45 15.29; F84 2.60 4.49 14.56; F85 5.74 5.57 17.11; H86 5.73 6.35 17.61", "the saddle": "Si34 2.73 8.20 12.47; Si37 5.36 5.43 12.37; Si41 4.17 6.87 13.82; Si49 2.53 6.44 15.89; Si50 6.05 7.77 14.90; F73 2.78 7.91 16.41; F81 1.74 5.65 16.99; F83 1.31 6.66 14.85; F84 2.47 4.49 14.77; F85 4.09 5.74 16.55; H86 4.35 6.00 15.53", "the path's end": "Si34 2.72 8.15 12.45; Si37 5.45 5.43 12.26; Si41 4.20 6.79 13.68; Si49 2.82 7.13 17.53; Si50 5.95 7.68 14.93; F73 3.28 8.18 18.59; F81 1.48 6.47 17.97; F83 2.61 7.86 16.15; F84 1.82 4.81 15.03; F85 3.90 6.02 17.35; H86 3.49 5.83 14.55"}, "run_times": ["search for the lowest product with the learned potential PET-MAD and D3(BJ), 3 runs (82 to 86 atoms): 103 to 282 s each on 16 vCPUs (AMD EPYC, Intel Xeon).", "r²SCAN+rVV10 relaxation, with the learned potential PET-MAD choosing the steps, 15 runs (80 to 86 atoms): 30 to 134 s each on 16 vCPUs (AMD EPYC).", "r²SCAN+rVV10 single point, with a search for lower electronic states, 18 runs (80 to 86 atoms): 46 to 212 s each on 16 vCPUs (AMD EPYC, Intel Xeon).", "r²SCAN+rVV10 relaxation of a molecule in the DFT code, with the learned potential PET-MAD choosing the steps, 4 runs (2 to 5 atoms): 11 to 26 s each on 8 vCPUs (AMD EPYC).", "r²SCAN+rVV10 single point of a molecule in the DFT code, with a search for lower electronic states, 4 runs (2 to 5 atoms): 17 to 28 s each on 8 vCPUs (AMD EPYC).", "relaxations with the learned potential PET-MAD and D3(BJ) (84 atoms): 162 s on 8 vCPUs (AMD EPYC).", "search for the step's paths with the learned potential PET-MAD and D3(BJ) (86 atoms): 1,574 s on 16 vCPUs (Intel Xeon).", "starts for a second search with the learned potential PET-MAD and D3(BJ) (86 atoms): 247 s on 8 vCPUs (AMD EPYC).", "searches for saddles and their ends with a learned potential, and not DFT (86 atoms): 48 s on one shared H100.", "single points on a second search's paths with the learned potential PET-MAD and D3(BJ) (86 atoms): 62 s on 4 vCPUs (Intel Xeon).", "r²SCAN+rVV10 search for saddles and their ends in the DFT code, with the learned potential PET-MAD choosing the steps (86 atoms): 1,041 s on 16 vCPUs (AMD EPYC).", "first guesses at the step's saddles with the learned potential PET-MAD and D3(BJ) (86 atoms): 259 s on 16 vCPUs (AMD EPYC).", "relaxations with a learned potential, and not DFT (81 atoms): 7 s on one shared H100.", "checks of the proposed structures with the learned potential PET-MAD and D3(BJ) (86 atoms): 30 s on 8 vCPUs (AMD EPYC).", "rev-vdW-DF2 single point of a molecule in the DFT code, with a search for lower electronic states, 2 runs (2 to 5 atoms): 9 to 17 s each on 8 vCPUs (AMD EPYC).", "RPBE single point of a molecule in the DFT code, with a search for lower electronic states, 2 runs (2 to 5 atoms): 6 to 10 s each on 8 vCPUs (AMD EPYC).", "HSE06-D3(BJ) single point of a molecule in the DFT code, with a search for lower electronic states, 2 runs (2 to 5 atoms): 12 to 16 s each on 8 vCPUs (AMD EPYC).", "ωB97M-V single point of a molecule in the DFT code, with a search for lower electronic states, 2 runs (2 to 5 atoms): 30 to 40 s each on 8 vCPUs (AMD EPYC).", "rev-vdW-DF2 single point, with a search for lower electronic states (84 atoms): 48 s on 16 vCPUs (AMD EPYC).", "RPBE single point, with a search for lower electronic states (84 atoms): 48 s on 16 vCPUs (AMD EPYC).", "HSE06-D3(BJ) single point, with a search for lower electronic states (84 atoms): 18 s on one H100.", "ωB97M-V single point, with a search for lower electronic states (84 atoms): 37 s on one H200.", "rev-vdW-DF2 single points on 4 structures in the DFT code, with a search for lower electronic states (86 atoms): 205 s on 16 vCPUs (AMD EPYC).", "RPBE single points on 4 structures in the DFT code, with a search for lower electronic states (86 atoms): 218 s on 16 vCPUs (AMD EPYC).", "HSE06-D3(BJ) single points on 4 structures in the DFT code, with a search for lower electronic states (86 atoms): 63 s on one H100.", "ωB97M-V single points on 4 structures in the DFT code, with a search for lower electronic states (86 atoms): 157 s on one H100.", "r²SCAN+rVV10 force constants by finite differences in the DFT code, 5 runs (81 to 86 atoms): 249 to 703 s each on 16 vCPUs (AMD EPYC).", "r²SCAN+rVV10 force constants by finite differences in the DFT code, 2 runs (2 to 5 atoms): 25 to 86 s each on 8 vCPUs (AMD EPYC).", "single points of a molecule or a capped cluster in HSE06-D3(BJ), ωB97M-V, r²SCAN+rVV10, in a triple-zeta basis, in the DFT code, 7 runs (2 to 24 atoms): 3 to 43 s each on 8 vCPUs (AMD EPYC).", "CCSD(T) of a molecule or a capped cluster in a triple-zeta basis, with MP2 in a quadruple-zeta one, in the DFT code, 4 runs (22 to 24 atoms): 73 to 121 s each on 32 vCPUs (AMD EPYC).", "CCSD(T) of a molecule or a capped cluster in a triple-zeta basis, with MP2 in a quadruple-zeta one, in the DFT code, 2 runs (2 to 5 atoms): 4 to 11 s each on 8 vCPUs (AMD EPYC).", "CCSD(T) of a molecule or a capped cluster in a triple-zeta basis, with MP2 in a quadruple-zeta one, in the DFT code (19 atoms): 65 s on 16 vCPUs (AMD EPYC)."]}